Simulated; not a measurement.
{"property": "core-level binding energies and their shifts (XPS)", "surface": "hydroxylated α-Al₂O₃(0001), with 15.3 bridging OH per nm²", "species": "What this step leaves on the surface.", "step": "First ligand exchange, on hydroxylated α-Al₂O₃(0001), with 15.3 bridging OH per nm²: Ir(acac)₃ binds at O–H and loses acac as Hacac", "equation": "O–H* + Ir(acac)₃ → O–Ir(acac)₂* + Hacac", "notation": "A star marks what is bound to the surface. acac is acetylacetonato.", "molecules": ["Ir(acac)₃, tris(acetylacetonato)iridium", "Hacac, acetylacetone (enol)"], "structure_from": "r²SCAN+rVV10 in our DFT code relaxed it, after a search with a learned potential. In that functional the step's energy is +0.45 eV, where a negative one is downhill. That doesn't show that the step occurs, and the product may have lower forms.", "series": ["Core levels after a step on several surfaces: Ir(acac)₃ binds at X–H and loses acac as Hacac, changing the surface", "Core levels after a step on hydroxylated α-Al₂O₃(0001), with 15.3 bridging OH per nm²: M(acac)₃ binds at O–H and loses acac as Hacac, changing the central atom M"], "slab": "The slab was cut from the bulk crystal, with 4 Al–O₃–Al layers, of which the lowest is held. Each outer Al was replaced by three H. Its back is bare and relaxed. Here its cell has 49 Al, 88 O, 34 H, Ir and 10 C in all, on 1.37 nm², which makes 0.73 of the added species per nm².", "definition": "A binding energy is the energy that takes one electron out of that atom's core shell, with the other electrons relaxed and the nuclei held, as in the main line of an X-ray photoelectron spectrum (XPS). It counts from the clean face's vacuum level, with the substrate's own lines held where they are on the clean face, as spectra are aligned in practice. A measured spectrum counts from the sample's Fermi level, and so lies several eV lower, so it's the distances between the lines here, the substrate's included, that compare with one. A shift is this line less the other, so that a positive one is a higher binding energy. Its initial-state part is the change in the depth of the shell's Kohn–Sham level without a hole, and its final-state part is the rest, which is negative where the hole is better screened. Satellites, multiplets and vibrations are left out.", "method": "Plane-wave PAW DFT in VASP 6.6.1, in r²SCAN, HSE06 and PBEsol, all on that one structure, with a cutoff of 450 eV, real-space projectors, Gaussian smearing of 0.05 eV, the Γ point, and the Coulomb kernel cut off across the vacuum. The PAW files are Al_GW, O, H, Ir and C. Each energy is the difference of two self-consistent total energies, with and without the hole (ΔSCF). The hole is spherical and has no spin, and the rest of the core is frozen. The runs have no spin. The electron leaves the slab. Our own classical correction turns the thin slab, with a hole in every cell, into a thick solid with one hole. It treats the hole as a charge in a layered dielectric (after Komsa and Pasquarello, Phys. Rev. Lett. 110, 095505, 2013), whose permittivity is the slab's own answer to a field in r²SCAN. With a hole the bands' fillings are held, with few or no empty bands, so VASP's warnings of too few bands and of their order are expected. The energy is minimised until a step gains under 3 meV, or for at most 16 steps (twice, if those still gain over 30), in PBEsol from the ground state's orbitals, and then in each other functional from the last one's. That aims at the state which grows out of the ground state, though where the hole pulls an empty level down, electrons can drift into it. Charges are Bader's, from critic2, and count the hole's own. They're only a rough guide to a shift, since a hole makes its atom's basin swell, and the border between two atoms of one element moves easily. So a species' gain of Bader electrons overstates what the hole draws from the slab, most of all where its atom is bonded to the surface. A bond here is a distance within about 0.4 Å of the sum of two covalent radii.", "scale": "The calculation gives only differences, so each functional is made to match one measured line of each element, which no shift depends on: Ir 4f7/2 at 60.8 eV from the Fermi level in iridium (as given by the X-Ray Data Booklet), with HSE06 made to match r²SCAN on Ir(acac)3 gas instead; O 1s at 539.9 eV in H2O gas (as given by Ozaki et al., 2016); C 1s at 290.84 eV in CH4 gas (as given by Wang and Chong, 2025); Al 2p3/2 at 72.7 eV from the Fermi level in aluminium (as given by Preobrajenski et al., 2021), with HSE06 made to match r²SCAN on AlCl3 gas instead. ", "known_errors": "Our lab check was on OH, water and small molecules on oxides, half of them on TiO₂. r²SCAN missed 14 measured shifts between two lines of one element in one sample by 0.30 eV on average, or 11% of their mean size (HSE06 by 0.31 eV and PBEsol by 0.29 eV), and by 1.1 at most, and had the right sign in 14 of the 14 of 0.2 eV or more. It missed 4 distances between lines of unlike elements by 0.34 eV on average, or 0.16% (HSE06 by 0.26 eV and PBEsol by 0.53 eV), and by 0.5 at most. That met our own marks. It had no case like this one, with such a species on this sort of substrate, so these values' errors may be larger. A transition metal's own line in a compound is less sure: r²SCAN missed 6 measured shifts of Ti, Cr, Fe and Co between gases by 0.45 eV on average, or 18% (HSE06 by 0.30 eV). The scale of Ir and Al is set in a metallic crystal, and carries over to other materials less well. On such scales r²SCAN's binding energies of gases were off from measurements by -0.1 to +0.1 eV for Sn, -1.2 to -0.3 eV for Ti, -1.1 to -0.3 eV for Cr, +0.3 to +0.4 eV for Fe and +0.2 to +0.9 eV for Co (at most 0.3%), and no other element was tested. A distance between such a line and another element's has that error too, and shifts between like compounds should be surer. On the molecules by which we chose the PAW files, r²SCAN's shifts differed on average from those of all-electron PySCF, whose whole core relaxes, by 0.03 eV for O (2%; 8 molecules; 0.05 eV in the final-state part alone), 0.05 eV for C (1%; 10 molecules; 0.03 eV in the final-state part alone) and 0.15 eV for Al (6%; 6 molecules; 0.09 eV in the final-state part alone). No all-electron calculation has tested the frozen core of Ir. In tests on a few insulators and semiconductors, a line moved by 0.03 eV on average and 0.16 at most with the holes twice as far apart, at the same coverage (21 holes, in PBEsol); by 0.03 eV on average and 0.10 at most with a thicker slab (9 holes, in PBEsol); by 0.01 eV on average and 0.08 at most with a finer k-mesh (15 holes, in PBEsol); by 0.03 eV on average and 0.13 at most with a cutoff of 600 eV and exact projectors (9 holes, in r²SCAN). Between our thin slabs of one compound, the distance of the substrate's own lines from each other varies by up to about 0.4 eV (0.7 in SrTiO₃). No shift of a surface species from a free molecule was checked against measurements, and such a one also has the error of the face's vacuum level. The lines are for this coverage, and include the field of the species in the other cells. In three PBEsol tests outside metals, a quarter of the coverage moved a line by 0.14 to 0.37 eV, or 14 to 27% of the species' change to the vacuum level. A line also depends on its structure: bonds 0.02 Å shorter moved one molecule's Hf 4f by 0.22 eV.", "substrate": {"about": "Its own lines are of a hole on one atom near the clean slab's middle, which is only 4 Å under its outermost atoms, moved by their initial-state shifts to the mean of that element's atoms there.", "binding_energy_eV": {"Al 2p3/2": {"r²SCAN": 77.52, "HSE06": 77.42, "PBEsol": 77.28}, "O 1s": {"r²SCAN": 534.24, "HSE06": 534.16, "PBEsol": 534.34}}, "standard_deviation_of_those_atoms'_levels_in_r²SCAN_eV": {"Al": 0.13, "O": 0.04}, "electronic_permittivity_in_the_slab's_middle_in_r²SCAN": 3.2, "change_of_the_vacuum_level_from_the_clean_face's_in_r²SCAN_eV": 0.28}, "lines": [{"line": "Ir 4f7/2", "atom": "Ir1", "which_is": "Ir in C10H14IrO4, bonded to 3 O, and to 3 O of the surface", "atoms_like_it_with_itself": 1, "bond_lengths_ang": {"O": [1.99, 2.0, 2.04], "surface O": [2.0, 2.05, 2.06]}, "height_over_the_clean_face's_outermost_heavy_atom_ang": 1.4, "binding_energy_eV": {"r²SCAN": 66.19, "HSE06": 66.24, "PBEsol": 65.93}, "shifts": [{"from": "free Ir(acac)3's Ir bonded to 6 O", "eV": {"r²SCAN": -1.08, "HSE06": -1.03, "PBEsol": -1.19}, "initial-state_part_in_r²SCAN_eV": -0.52, "final-state_part_in_r²SCAN_eV": -0.56}], "in_r²SCAN": {"bader_charge_without_and_with_the_hole_e": [1.51, 1.5], "species'_gain_of_bader_electrons_with_the_hole": 0.43, "correction_for_the_hole's_images_already_included_eV": 2.48}}, {"line": "O 1s", "atom": "O2", "which_is": "O in C10H14IrO4, bonded to C and Ir", "atoms_like_it_with_itself": 1, "bond_lengths_ang": {"C": [1.28], "Ir": [2.04]}, "height_over_the_clean_face's_outermost_heavy_atom_ang": 2.5, "binding_energy_eV": {"r²SCAN": 535.33, "HSE06": 535.26, "PBEsol": 535.45}, "shifts": [{"from": "the substrate's own line", "eV": {"r²SCAN": 1.09, "HSE06": 1.11, "PBEsol": 1.11}, "initial-state_part_in_r²SCAN_eV": 1.43, "final-state_part_in_r²SCAN_eV": -0.34}, {"from": "free Ir(acac)3's O bonded to C and Ir", "eV": {"r²SCAN": -1.62, "HSE06": -1.66, "PBEsol": -1.65}, "initial-state_part_in_r²SCAN_eV": -0.97, "final-state_part_in_r²SCAN_eV": -0.65}], "in_r²SCAN": {"bader_charge_without_and_with_the_hole_e": [-1.14, -0.7], "species'_gain_of_bader_electrons_with_the_hole": 0.2, "correction_for_the_hole's_images_already_included_eV": 2.61}}, {"line": "O 1s", "atom": "O3", "which_is": "O in C10H14IrO4, bonded to C and Ir", "atoms_like_it_with_itself": 2, "bond_lengths_ang": {"C": [1.28], "Ir": [1.99]}, "height_over_the_clean_face's_outermost_heavy_atom_ang": 2.5, "binding_energy_eV": {"r²SCAN": 536.2, "HSE06": 536.23, "PBEsol": 536.25}, "shifts": [{"from": "the substrate's own line", "eV": {"r²SCAN": 1.96, "HSE06": 2.08, "PBEsol": 1.91}, "initial-state_part_in_r²SCAN_eV": 2.35, "final-state_part_in_r²SCAN_eV": -0.39}, {"from": "free Ir(acac)3's O bonded to C and Ir", "eV": {"r²SCAN": -0.75, "HSE06": -0.69, "PBEsol": -0.86}, "initial-state_part_in_r²SCAN_eV": -0.04, "final-state_part_in_r²SCAN_eV": -0.71}], "in_r²SCAN": {"bader_charge_without_and_with_the_hole_e": [-1.11, -0.7], "species'_gain_of_bader_electrons_with_the_hole": 0.23, "range_of_the_like_atoms'_initial-state_shifts_from_this_one_eV": [0.0, 0.17], "correction_for_the_hole's_images_already_included_eV": 2.53}}, {"line": "C 1s", "atom": "C4", "which_is": "C in C10H14IrO4, bonded to O and 2 C", "atoms_like_it_with_itself": 2, "bond_lengths_ang": {"O": [1.25], "C": [1.42, 1.52]}, "height_over_the_clean_face's_outermost_heavy_atom_ang": 3.5, "binding_energy_eV": {"r²SCAN": 290.16, "HSE06": 290.47, "PBEsol": 290.06}, "shifts": [{"from": "free Ir(acac)3's C bonded to O and 2 C", "eV": {"r²SCAN": -1.36, "HSE06": -1.35, "PBEsol": -1.41}, "initial-state_part_in_r²SCAN_eV": -0.95, "final-state_part_in_r²SCAN_eV": -0.41}], "in_r²SCAN": {"bader_charge_without_and_with_the_hole_e": [0.9, -0.3], "species'_gain_of_bader_electrons_with_the_hole": 0.19, "range_of_the_like_atoms'_initial-state_shifts_from_this_one_eV": [0.0, 0.15], "correction_for_the_hole's_images_already_included_eV": 2.63}}, {"line": "C 1s", "atom": "C5", "which_is": "C in C10H14IrO4, bonded to O and 2 C", "atoms_like_it_with_itself": 2, "bond_lengths_ang": {"O": [1.28], "C": [1.4, 1.5]}, "height_over_the_clean_face's_outermost_heavy_atom_ang": 3.1, "doubt": "Its energy was slow to settle, probably as electrons drifted into a level that the hole pulls down. So every functional's value may include some or all of that transfer, and a measured line may be split, or lie higher. ", "binding_energy_eV": {"r²SCAN": 290.52, "HSE06": 290.94, "PBEsol": 290.38}, "shifts": [{"from": "free Ir(acac)3's C bonded to O and 2 C", "eV": {"r²SCAN": -1.0, "HSE06": -0.88, "PBEsol": -1.09}, "initial-state_part_in_r²SCAN_eV": -0.14, "final-state_part_in_r²SCAN_eV": -0.86}], "in_r²SCAN": {"bader_charge_without_and_with_the_hole_e": [0.69, -0.41], "species'_gain_of_bader_electrons_with_the_hole": 0.25, "range_of_the_like_atoms'_initial-state_shifts_from_this_one_eV": [0.0, 0.07], "correction_for_the_hole's_images_already_included_eV": 2.54}}, {"line": "O 1s", "atom": "O6", "which_is": "O in C10H14IrO4, bonded to C", "atoms_like_it_with_itself": 1, "bond_lengths_ang": {"C": [1.25]}, "hydrogen_bonds": ["accepted from O, 1.81 Å from the H", "accepted from O, 1.79 Å from the H"], "height_over_the_clean_face's_outermost_heavy_atom_ang": 2.3, "binding_energy_eV": {"r²SCAN": 534.43, "HSE06": 534.41, "PBEsol": 534.49}, "shifts": [{"from": "the substrate's own line", "eV": {"r²SCAN": 0.19, "HSE06": 0.26, "PBEsol": 0.15}, "initial-state_part_in_r²SCAN_eV": 0.39, "final-state_part_in_r²SCAN_eV": -0.2}, {"from": "free Ir(acac)3's O bonded to C and Ir", "eV": {"r²SCAN": -2.52, "HSE06": -2.51, "PBEsol": -2.61}, "initial-state_part_in_r²SCAN_eV": -2.01, "final-state_part_in_r²SCAN_eV": -0.51}], "in_r²SCAN": {"bader_charge_without_and_with_the_hole_e": [-1.22, -0.73], "species'_gain_of_bader_electrons_with_the_hole": 0.16, "correction_for_the_hole's_images_already_included_eV": 2.58}}, {"line": "C 1s", "atom": "C7", "which_is": "C in C10H14IrO4, bonded to 3 H and C", "atoms_like_it_with_itself": 2, "bond_lengths_ang": {"H": [1.09, 1.09, 1.09], "C": [1.52]}, "height_over_the_clean_face's_outermost_heavy_atom_ang": 4.3, "binding_energy_eV": {"r²SCAN": 289.01, "HSE06": 289.13, "PBEsol": 288.96}, "shifts": [{"from": "free Ir(acac)3's C bonded to 3 H and C", "eV": {"r²SCAN": -1.34, "HSE06": -1.29, "PBEsol": -1.39}, "initial-state_part_in_r²SCAN_eV": -0.72, "final-state_part_in_r²SCAN_eV": -0.62}], "in_r²SCAN": {"bader_charge_without_and_with_the_hole_e": [-0.05, -1.12], "species'_gain_of_bader_electrons_with_the_hole": 0.13, "range_of_the_like_atoms'_initial-state_shifts_from_this_one_eV": [0.0, 0.09], "correction_for_the_hole's_images_already_included_eV": 2.73}}, {"line": "C 1s", "atom": "C8", "which_is": "C in C10H14IrO4, bonded to 3 H and C", "atoms_like_it_with_itself": 2, "bond_lengths_ang": {"H": [1.09, 1.09, 1.1], "C": [1.5]}, "height_over_the_clean_face's_outermost_heavy_atom_ang": 3.3, "binding_energy_eV": {"r²SCAN": 289.45, "HSE06": 289.59, "PBEsol": 289.36}, "shifts": [{"from": "free Ir(acac)3's C bonded to 3 H and C", "eV": {"r²SCAN": -0.9, "HSE06": -0.83, "PBEsol": -0.99}, "initial-state_part_in_r²SCAN_eV": -0.11, "final-state_part_in_r²SCAN_eV": -0.79}], "in_r²SCAN": {"bader_charge_without_and_with_the_hole_e": [-0.01, -1.13], "species'_gain_of_bader_electrons_with_the_hole": 0.15, "correction_for_the_hole's_images_already_included_eV": 2.6}}, {"line": "C 1s", "atom": "C9", "which_is": "C in C10H14IrO4, bonded to H and 2 C", "atoms_like_it_with_itself": 1, "bond_lengths_ang": {"H": [1.08], "C": [1.4, 1.42]}, "height_over_the_clean_face's_outermost_heavy_atom_ang": 4.2, "binding_energy_eV": {"r²SCAN": 287.61, "HSE06": 287.66, "PBEsol": 287.66}, "shifts": [{"from": "free Ir(acac)3's C bonded to H and 2 C", "eV": {"r²SCAN": -1.61, "HSE06": -1.61, "PBEsol": -1.62}, "initial-state_part_in_r²SCAN_eV": -0.98, "final-state_part_in_r²SCAN_eV": -0.63}], "in_r²SCAN": {"bader_charge_without_and_with_the_hole_e": [-0.03, -1.27], "species'_gain_of_bader_electrons_with_the_hole": 0.16, "correction_for_the_hole's_images_already_included_eV": 2.69}}, {"line": "C 1s", "atom": "C10", "which_is": "C in C10H14IrO4, bonded to H and 2 C", "atoms_like_it_with_itself": 1, "bond_lengths_ang": {"H": [1.08], "C": [1.4, 1.4]}, "height_over_the_clean_face's_outermost_heavy_atom_ang": 3.3, "binding_energy_eV": {"r²SCAN": 288.43, "HSE06": 288.56, "PBEsol": 288.4}, "shifts": [{"from": "free Ir(acac)3's C bonded to H and 2 C", "eV": {"r²SCAN": -0.79, "HSE06": -0.7, "PBEsol": -0.89}, "initial-state_part_in_r²SCAN_eV": -0.07, "final-state_part_in_r²SCAN_eV": -0.72}], "in_r²SCAN": {"bader_charge_without_and_with_the_hole_e": [0.07, -1.27], "species'_gain_of_bader_electrons_with_the_hole": 0.19, "correction_for_the_hole's_images_already_included_eV": 2.57}}, {"line": "O 1s", "atom": "O11", "which_is": "surface O bonded to H and 2 Al, and to Ir of the species", "atoms_like_it_with_itself": 2, "bond_lengths_ang": {"H": [0.97], "Al": [1.85, 2.19], "species Ir": [2.05]}, "hydrogen_bonds": ["donated to O, 1.86 Å from the H"], "height_over_the_clean_face's_outermost_heavy_atom_ang": 0.1, "binding_energy_eV": {"r²SCAN": 536.12, "HSE06": 536.09, "PBEsol": 536.16}, "shifts": [{"from": "the substrate's own line", "eV": {"r²SCAN": 1.88, "HSE06": 1.94, "PBEsol": 1.82}, "initial-state_part_in_r²SCAN_eV": 1.73, "final-state_part_in_r²SCAN_eV": 0.15}], "in_r²SCAN": {"bader_charge_without_and_with_the_hole_e": [-1.36, -0.9], "range_of_the_like_atoms'_initial-state_shifts_from_this_one_eV": [0.0, 0.09], "correction_for_the_hole's_images_already_included_eV": 2.36}}, {"line": "O 1s", "atom": "O12", "which_is": "surface O bonded to 2 Al, and to Ir of the species", "atoms_like_it_with_itself": 1, "bond_lengths_ang": {"Al": [1.8, 1.87], "species Ir": [2.0]}, "hydrogen_bonds": ["accepted from O, 2.21 Å from the H"], "height_over_the_clean_face's_outermost_heavy_atom_ang": -0.1, "binding_energy_eV": {"r²SCAN": 533.64, "HSE06": 533.59, "PBEsol": 533.84}, "shifts": [{"from": "the substrate's own line", "eV": {"r²SCAN": -0.6, "HSE06": -0.57, "PBEsol": -0.5}, "initial-state_part_in_r²SCAN_eV": -0.24, "final-state_part_in_r²SCAN_eV": -0.36}], "in_r²SCAN": {"bader_charge_without_and_with_the_hole_e": [-1.39, -0.84], "correction_for_the_hole's_images_already_included_eV": 2.38}}], "agreement_of_the_functionals": {"shifts_whose_sign_they_agree_on": 15, "shifts_whose_sign_they_disagree_on": 0, "their_mean_span": "0.11 eV, or 9% of the shifts' mean size"}, "clean_face's_top_atoms'_binding_energies_in_r²SCAN_eV": ["O bonded to H and 2 Al, 0.0 Å deep: 535.89", "O bonded to 4 Al, 2.2 Å deep: 534.48"], "structure": {"about": "In Å, with z along the outward normal. The atoms with lines are numbered, and the rest of the species and the slab's nearest atoms follow.", "cell_ang": [[12.576, 0.0, 0.0], [-6.288, 10.891, 0.0], [0.0, 0.0, 23.0]], "atoms": ["Ir1 0.00 0.00 0.00", "O2 1.32 1.09 1.11", "O3 -1.57 0.63 1.05", "C4 3.26 3.01 2.12", "C5 -2.34 -0.19 1.66", "O6 3.01 3.33 0.93", "C7 4.23 3.88 2.88", "C8 -0.82 -3.71 1.86", "C9 2.68 1.92 2.82", "C10 -2.08 -1.55 1.87", "O11 -0.16 1.56 -1.31", "O12 -1.06 -0.84 -1.48", "C 1.18 -0.04 3.22", "C 1.73 1.03 2.32", "H 1.51 0.09 4.25", "H 0.09 -0.04 3.19", "H 1.51 -1.02 2.86", "H 2.98 1.79 3.85", "H 5.12 4.04 2.26", "H 4.53 3.47 3.84", "H 3.77 4.86 3.04", "C -0.92 -2.25 1.53", "O 0.10 -1.77 0.92", "C -3.60 0.43 2.17", "H -1.25 -3.93 2.84", "H 0.21 -4.04 1.84", "H -1.40 -4.28 1.12", "H -2.84 -2.11 2.40", "H -3.37 1.19 2.92", "H -4.10 0.93 1.34", "H -4.28 -0.31 2.60", "H -0.92 2.15 -1.16", "H 2.57 2.36 -0.51", "Al -2.64 -0.49 -2.26", "H 3.46 4.32 -0.51", "Al 1.00 2.62 -2.31", "Al -0.02 -0.03 -2.81", "O 1.44 -0.47 -1.41", "H 0.79 -3.22 -0.52", "H -1.41 -3.01 -1.40", "H -5.49 0.80 -0.57", "H -2.56 1.74 -1.26", "H -0.04 -5.46 -0.54", "O -1.57 0.47 -3.60", "H 2.18 0.18 -1.38", "O 1.20 1.14 -3.56", "O 0.53 4.14 -1.43", "H -4.43 2.79 -0.56", "O -2.36 -1.95 -3.56", "H -3.35 -1.90 -0.56", "O -0.45 3.06 -3.54", "O 2.48 2.12 -1.46", "O -2.16 -3.64 -1.40", "O 0.46 -1.60 -3.60", "O 3.37 4.59 -1.44"]}, "run_times": ["the ground state of a slab in VASP, in PBEsol and then r²SCAN and then HSE06, with its answer to a field (182 atoms): 1,848 s on 16 vCPUs (AMD EPYC).", "a core hole of a slab in VASP, in PBEsol and then r²SCAN and then HSE06, 12 runs (182 atoms): 1,132 to 1,733 s each on 16 vCPUs (AMD EPYC, Intel Xeon)."]}